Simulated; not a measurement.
{"formula": "MoB2", "space_group": "R-3m", "property": "lattice thermal conductivity", "of": {"temperature_K": 300}, "method": {"name": "the phonons' Boltzmann equation with three-phonon, four-phonon and isotope scattering but none by electrons, and wave-like tunnelling between branches, on forces from r²SCAN", "program": "The DFT code, phono3py 4.13 and FourPhonon 1.3, with our own scripts for the force constants", "known_error": "In our test on six metals, against the lattice's part in published calculations that have the electrons' scattering, three came within 15% and three were about 2 to 4 times too high, and four carbides and nitrides that we checked for their high values were 4 to 9 times too high."}, "notes": ["The conductivity is a mean over directions, for the perfect lattice as it is at 0 K, whether or not that survives to this temperature.", "The force constants were fitted to the forces in 124 randomly displaced supercells, without the long-range forces of Born charges, which need a gap.", "In r²SCAN the crystal has no gap, or one of under 0.1 eV. Heat that electrons carry, which is most of a good metal's, is left out, and so is their scattering of phonons. In our test, InAs, InSb and black phosphorus, whose calculated gaps are under 0.1 eV, came within 13% of their measured conductivities. Cu, TiC and θ-TaN came within 15% of the lattice's part in published calculations that have that scattering, but W was 4 times as high. Al was about 2 to 3.5 times as high as published even without it.", "The strongest bonds set the cubic forces' share, which says little of a loosely held atom.", "The carriers' medians are weighted by the heat that each mode carries, and that of the free path needn't be the product of the other two. These medians follow whichever modes still carry the heat, so more scattering can raise them.", "Branches are counted from the lowest at each wavevector.", "The phonons' mesh has 2,025 wavevectors, and a listed mode's share of the heat is that of all its equivalent wavevectors together. The modes nearest Γ also stand for the longer waves that the mesh misses, so their shares, and those of the lowest frequencies, depend on the mesh.", "The grains' walls are taken to scatter every phonon.", "The heat capacity and the diffusivity too are the vibrations' alone.", "The supercells' electrons are smeared by 0.2 eV, which weakens any anomaly that comes from the Fermi surface.", "Wavevectors q are in the reciprocal axes of the conventional cell."], "caution": "Some of these results are doubtful; see the notes after them.", "values": {"conductivity_W_per_m_K": 75, "conductivity_by_axis_W_per_m_K": {"a": 80, "b": 80, "c": 65}, "isotopically_pure_conductivity_W_per_m_K": 110, "conductivity_in_100_nm_grains_W_per_m_K": 24, "lattice_thermal_diffusivity_mm2_per_s": 26, "isochoric_heat_capacity_MJ_per_m3_K": 2.89, "heat_carriers": {"median_free_path_nm": 290, "median_speed_km_per_s": 5.1, "median_lifetime_ps": 55, "percent_of_heat_capacity_that_carries_half_the_heat": 1.1}, "frequency_below_which_heat_is_carried_cm-1": {"50%": 126, "90%": 196}, "percent_of_heat_by_frequency_cm-1": {"0 to 50": 4, "50 to 75": 7, "75 to 100": 24, "100 to 125": 11, "125 to 150": 22, "150 to 175": 14, "175 to 200": 9, "200 to 225": 3, "225 to 250": 2, "over 250": 4}, "percent_of_heat_by_branch": {"1": 26, "2": 30, "3": 34, "4": 3, "5": 3, "6": 1, "7 to 18": 3}, "modes_that_carry_the_most_heat": [{"branch": 3, "at": "q = (1/15, 0, 0)", "equivalent_wavevectors": 6, "frequency_cm-1": 78, "speed_km_per_s": 8.8, "lifetime_ps": 130, "percent_of_heat": 6.1}, {"branch": 3, "at": "q = (0, 1/15, 1/3)", "equivalent_wavevectors": 6, "frequency_cm-1": 91, "speed_km_per_s": 8.7, "lifetime_ps": 100, "percent_of_heat": 3.9}, {"branch": 3, "at": "q = (1/15, 1/15, 1/3)", "equivalent_wavevectors": 12, "frequency_cm-1": 137, "speed_km_per_s": 7.5, "lifetime_ps": 78, "percent_of_heat": 3.2}, {"branch": 3, "at": "q = (1/15, 0, 1/3)", "equivalent_wavevectors": 6, "frequency_cm-1": 95, "speed_km_per_s": 8.8, "lifetime_ps": 80, "percent_of_heat": 3.0}, {"branch": 1, "at": "q = (1/15, 0, 0)", "equivalent_wavevectors": 6, "frequency_cm-1": 48, "speed_km_per_s": 5.6, "lifetime_ps": 110, "percent_of_heat": 2.1}, {"branch": 3, "at": "q = (1/15, 1/15, 0)", "equivalent_wavevectors": 6, "frequency_cm-1": 129, "speed_km_per_s": 7.5, "lifetime_ps": 91, "percent_of_heat": 2.1}, {"branch": 3, "at": "q = (0, 1/15, 2/3)", "equivalent_wavevectors": 6, "frequency_cm-1": 125, "speed_km_per_s": 8.3, "lifetime_ps": 67, "percent_of_heat": 1.7}, {"branch": 1, "at": "q = (1/15, 0, 1/3)", "equivalent_wavevectors": 6, "frequency_cm-1": 55, "speed_km_per_s": 5.4, "lifetime_ps": 120, "percent_of_heat": 1.7}], "heat_capacity_weighted_anharmonic_linewidth_percent_of_frequency": 0.28, "cubic_forces_at_classical_thermal_displacements_percent_of_harmonic": 13, "four_phonon_percent_of_heat_carrying_phonons_scattering": 1, "tunnelling_percent_of_conductivity": 0}, "structure": {"cell": {"a": 3.014, "c": 20.861}, "sites": [["Mo", "6c", 0, 0, 0.0755], ["B", "6c", 0, 0, 0.1816], ["B", "6c", 0, 0, 0.3322]], "relaxed_in": "r²SCAN", "starting_structure": "a calculated one from the Materials Project"}, "ground_state": {"method": "r²SCAN", "program": "dft", "energy_above_hull_meV_per_atom": 0, "magnetic_order": "none"}, "notes_on_the_results": {"notes": ["Its phonons live so long that scattering by electrons, which is left out, may well dominate. So the conductivity may be several times too high, and fall too fast with temperature.", "The conductivity would be 2% higher without four-phonon scattering, and 1% lower in the relaxation-time approximation.", "Our own correction for the longest sound waves, which phono3py's mesh samples poorly, gives 11% of the conductivity.", "A separate calculation of its harmonic spectrum, by frozen waves, found no imaginary mode at its own wavevectors."]}, "run_times": {"this_property": ["Drawing of randomly displaced supercells: 2 s on 4 vCPUs (AMD EPYC).", "r²SCAN single point, 100 runs: from 4 s (18 atoms, 128 k-points) to 57 s (30 atoms, 175 k-points) on 16 vCPUs, summing to 21 min.", "r²SCAN single point, 28 runs (18 atoms): from 15 s to 33 s (both of those: 96 k-points) on 4 vCPUs, summing to 9.1 min.", "phono3py and FourPhonon, phonon Boltzmann transport with three-phonon scattering and randomly sampled four-phonon processes, after a fit of force constants to given forces (6 atoms, 2,025 three-phonon q-points): 3.2 min on 16 vCPUs (AMD EPYC).", "Together these used 7.1 vCPU-hours."]}}